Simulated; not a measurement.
{"formula": "Sc2C", "space_group": "P6_3/mmc", "property": "magnetic ordering temperature, exchange couplings and magnons", "method": {"name": "r²SCAN linear response, with a classical Monte Carlo", "program": "The DFT code and UppASD 6.0.2"}, "notes": ["The spins are turned slightly, with all the electrons free to relax, and the energy is mapped on E = −Σ J e·e over pairs of unit vectors, so a positive J favours parallel spins.", "The Curie–Weiss temperature is much rougher than an ordering temperature, and can have the wrong sign where couplings compete.", "A coupling's neighbours are the number of such pairs that an atom of its first site has, on average."], "caution": "Some of these results are doubtful; see the notes after them.", "values": {"curie_temperature_K": 22, "mean_field_temperature_K": 23, "curie_weiss_temperature_K": 23, "model_keeps_the_order": true, "magnon_bandwidth_meV": 110, "mean_spins_with_what_they_induce_μB": {"Sc": 0.13}, "chief_couplings": [{"pair": "Sc–Sc", "distance_Å": 3.11, "neighbours": 3, "J_meV": 0.18}, {"pair": "Sc–Sc", "distance_Å": 3.25, "neighbours": 1, "J_meV": 0.45}, {"pair": "Sc–Sc", "distance_Å": 3.31, "neighbours": 6, "J_meV": 0.22}, {"pair": "Sc–Sc", "distance_Å": 5.62, "neighbours": 6, "J_meV": 0.1}, {"pair": "Sc–Sc", "distance_Å": 5.73, "neighbours": 6, "J_meV": 0.1}, {"pair": "Sc–Sc", "distance_Å": 6.59, "neighbours": 6, "J_meV": 0.07}]}, "structure": {"cell": {"a": 3.308, "c": 11.415}, "sites": [["Sc", "4f", "1/3", "2/3", 0.1077], ["C", "2a", 0, 0, 0]], "relaxed_in": "r²SCAN", "starting_structure": "a calculated one from the Alexandria database"}, "ground_state": {"method": "r²SCAN", "program": "dft", "energy_above_hull_meV_per_atom": 46, "magnetic_order": "ferromagnetic", "kind_of_order_is_decided_in_this_method": false}, "notes_on_the_results": {"notes": ["No d or f shell in it has a moment of over 0.25 μB, so the model takes the atoms with the largest moments for its spins. Such moments needn't act as rigid spins, so its temperatures may be far off.", "In this calculation it is a metal.", "All of one atom's couplings add up to: Sc +6.04 meV. The model fades them out between 12 and 24 Å, and each sum is of the faded ones, though the chief couplings are given whole. Couplings that aren't listed change these sums markedly.", "In the model this order is stable against every small turn, so no spiral, canting or other order lies lower.", "Moments this small change their size as they turn, which the model leaves out, so the temperatures may be wrong by a factor of two or more.", "The magnons are from linear spin-wave theory without anisotropy, and the stiffness D of ħω = Dq² is 685 meV Å², the geometric mean of three principal values that run from 420 to 880. That is an exchange stiffness A of 1.4 pJ/m. But the long waves depend too much on distant couplings for that to be given as a value. The higher magnons would be broadened by the electrons' spin flips. The model holds these small moments at a fixed size, so its magnons may be far off.", "The response is on a k-mesh of 1,125 points, with a smearing of 0.1 eV.", "A metal's distant couplings converge slowly. In our test on 142 metals of up to 16 atoms, by the force theorem, a k-mesh 1.5 times as fine, with the couplings faded out by 36 Å, changed the mean-field temperature by a median 1%. It changed those stiffnesses and magnon speeds that we would give as values by a median 3%, and one in ten by over 14%, and it reversed the order's stability against small turns in 9 of the metals.", "The remaining notes are on the crystal's structure and ground state.", "The crystal lies 46 meV per atom above another structure of this formula, one built by analogy with a form of Lu₂C, in space group R-3m.", "The magnetic order is undecided, since the lowest states are too close to rank with confidence. DFT often gives a metal weak moments that the real one lacks, so this one's may not be real."]}, "run_times": {"this_property": ["r²SCAN single point (6 atoms, 192 k-points, spin-polarised, light settings): 6 s on 4 vCPUs (AMD EPYC).", "r²SCAN single point with exchange couplings (6 atoms, 1,125 k-points, spin-polarised): 5.1 min on 8 vCPUs (Intel Xeon).", "UppASD, classical Heisenberg Monte Carlo temperature scan with the model's ground state and spin waves (4 spins and 4,318 couplings per cell, supercells of some thousands of spins): 7.8 min on 4 vCPUs (AMD EPYC).", "Together these used 73 vCPU-minutes."]}}